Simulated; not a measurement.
{"formula": "LiPb2InO6", "space_group": "R3", "property": "Bader charges", "method": {"name": "r²SCAN, with Bader's analysis of the density", "program": "our DFT code", "known_error": "In our tests on over 100 crystals, our DFT code's and VASP's mean charges of an element differed by 0.01 e in the median, and by about 0.3 e at most, in perchlorates, where our DFT code's match a calculation with all the electrons."}, "notes": ["A Bader charge is not an oxidation state: in a salt it's usually smaller, and in an alloy it also counts how the atoms share the space.", "Our own script averages the atoms' charges, and gives any maximum of the density on a bond between two like atoms of a non-metal or metalloid to those atoms.", "The values leave out spin–orbit coupling.", "The remaining notes are on the crystal's structure and ground state.", "The gap of an oxide of Zn, Cd, In or tetravalent Sn in r²SCAN is often half the real one."], "structure": {"cell": {"a": 5.512, "c": 14.606}, "sites": [["Li", "3a", 0, 0, 0], ["Pb", "3a", 0, 0, 0.2182], ["Pb", "3a", 0, 0, 0.7169], ["In", "3a", 0, 0, 0.5046], ["O", "9b", 0.002, 0.2965, 0.6102], ["O", "9b", 0.0018, 0.7018, 0.1117]], "relaxed_in": "r²SCAN", "starting_structure": "a calculated one from the Alexandria database"}, "values": {"mean_charges_e": {"Li": 0.91, "Pb": 2.11, "In": 1.94, "O": -1.18}, "mean_basin_volumes_Å3": {"Li": 3.3, "Pb": 14.4, "In": 11.9, "O": 14.0}}, "ground_state": {"method": "r²SCAN", "program": "our DFT code", "energy_above_hull_meV_per_atom": 10, "magnetic_order": "none"}, "run_times": {"this_property": ["Our DFT code, r²SCAN single point with Bader charges (10 atoms, 7×7×7 k-mesh): 14 s on 4 vCPUs (Intel Xeon)."]}}